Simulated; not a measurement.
{"material": "amorphous Hf₆₃Si₃₀Zr₇ oxide", "family": "amorphous high-κ oxides", "design": {"base": "Hf", "second": "Zr", "second_percent": 7, "third": "Si", "third_percent": 30, "fourth": null, "fourth_percent": 0, "nitrogen": 0}, "nominal_atomic_percent": {"Hf": 21.0, "O": 66.67, "Si": 10.0, "Zr": 2.33}, "method": "One cell of this glass, which learned potentials quenched from the melt and DFT then relaxed. One cell's values scatter about the glass's. Springs kept the hot anions from pairing. So fast a quench leaves more disorder than a real glass has, and the composition may really crystallise or unmix. VASP then calculated the cells in r²SCAN+rVV10 at one k-point, without spin. A cell counts as relaxed if no force is over 0.15 eV/Å. A learned potential proposes how the ions follow a strain or a field, and directions in which it slides are pinned. That can leave one cell's modulus a fifth too high. The moduli are Voigt's averages, an upper bound. Neighbours are counted within 1.32 times the cation's usual distance to its three nearest anions, and their means are over the cations. The mean bond length averages each kind of bond's median. The formation energy is from the elements' crystals and molecules, whose runs had their own cutoff and k-meshes, with no correction. The electrons' responses are plain r²SCAN's. The spectrum is of independent electrons on a finer mesh, with the empty bands raised by HSE06's shift. Tauc's line is fitted where α is 30,000 to 200,000 per cm, and no gap is given where it ends well below the cells' lowest transitions. The index is at 633 nm, from ε∞ in a finite field, with that spectrum's dispersion.", "check_against_measurements": {"summary": "Against measurements on dense films and bulk glasses of oxides and oxynitrides, this method's mean error, and its root-mean-square error in a change, were: density 1% low and 5% (45 cases); Young's modulus 18% low and 21% (29 cases); index 1% high and 3% (34 cases); dielectric constant κ 3% low and 37% (76 cases); Tauc gap 13% low and 23% (31 cases, and 1 with no value). Over amorphous materials of all sorts, they were 1% high and 2% for 50 bond lengths, and 1% high and 13% for 53 coordination numbers. No formation energy or thermal conductivity was compared.", "properties": {"density": {"bar": "met", "least_change_taken_as_resolved": "12%"}, "Young's modulus": {"bar": "missed, with an error in a change of 21% (23% among films), against a bar of 11% and 64% for predicting no change", "least_change_taken_as_resolved": "26%"}, "refractive index": {"bar": "missed, with an error in a change of 4.1% among films, against a bar of 3.5% and 19% for predicting no change", "least_change_taken_as_resolved": "7%"}, "dielectric constant κ": {"bar": "missed, with an error in a change of 37% (45% among films), against a bar of 15% and 90% for predicting no change", "least_change_taken_as_resolved": "57%"}, "Tauc gap": {"bar": "missed, with an error in a change of 23%, against a bar of 9% and 39% for predicting no change", "least_change_taken_as_resolved": "26%"}, "mean bond length": {"bar": "missed, with an error in a change of 2.7% among films, against a bar of 2% and 22% for predicting no change", "least_change_taken_as_resolved": "4%"}, "mean coordination number": {"bar": "missed, with an error in a change of 13% (15% among films), against a bar of 10% and 69% for predicting no change", "least_change_taken_as_resolved": "17%"}}}, "atoms_in_the_cell": {"Hf": 21, "O": 68, "Si": 10, "Zr": 3}, "density_g_per_cm3": 7.09, "youngs_modulus_gpa": 125.939, "mean_coordination": 5.676, "mean_bond_length_angstrom": 2.015, "formation_energy_ev_per_atom": -3.472, "static_dielectric_constant": 13.938, "refractive_index": 1.951, "tauc_gap_ev": 5.402, "bulk_modulus_gpa": 102.487, "shear_modulus_gpa": 48.618, "electronic_dielectric_constant": 3.709, "hse06_gap_between_levels_at_gamma_ev": 5.252, "failures": [], "structure_from_the_learned_potential": {"cubic_cell_side_angstrom": 10.858, "positions_angstrom": {"Hf": [[3.934, 9.319, 6.493], [3.891, 3.533, 2.211], [8.4, 9.94, 10.05], [2.663, 9.17, 0.265], [0.925, 3.815, 7.22], [6.767, 10.464, 7.652], [2.083, 1.098, 5.337], [2.167, 1.091, 8.647], [8.384, 7.114, 7.55], [5.517, 8.315, 1.479], [9.26, 4.273, 9.623], [6.191, 5.166, 0.797], [4.409, 3.506, 5.654], [9.758, 4.909, 1.99], [4.241, 0.037, 2.957], [7.758, 3.524, 6.616], [10.656, 7.298, 10.742], [5.482, 7.463, 9.186], [0.776, 7.142, 6.025], [7.093, 9.249, 4.811], [5.192, 1.123, 10.682]], "O": [[1.907, 10.477, 9.837], [2.913, 0.183, 7.009], [4.193, 7.982, 10.706], [4.299, 5.19, 1.341], [9.817, 6.77, 1.581], [8.711, 9.64, 3.188], [9.254, 2.751, 2.12], [7.215, 9.517, 1.023], [1.47, 1.759, 3.488], [6.376, 3.055, 5.13], [9.867, 3.57, 7.713], [2.415, 3.293, 0.853], [2.612, 5.296, 9.964], [7.399, 8.498, 9.108], [6.383, 6.598, 2.491], [9.409, 6.335, 9.302], [1.341, 5.828, 7.784], [8.279, 4.953, 3.452], [0.194, 0.128, 5.296], [5.837, 9.609, 3.202], [2.199, 8.334, 6.402], [9.006, 10.62, 8.246], [6.192, 6.61, 7.386], [5.809, 3.101, 10.439], [9.5, 2.375, 10.272], [1.593, 7.66, 9.742], [8.799, 10.432, 5.317], [3.691, 7.095, 8.242], [2.91, 10.17, 4.452], [3.937, 1.502, 9.301], [5.404, 3.435, 7.527], [7.505, 8.814, 6.717], [1.49, 3.124, 9.173], [0.187, 10.344, 2.926], [7.859, 7.445, 4.479], [8.39, 5.422, 6.531], [5.036, 9.367, 8.188], [0.387, 1.384, 1.054], [2.631, 2.886, 6.405], [4.027, 5.41, 6.174], [4.627, 10.237, 0.809], [8.958, 2.567, 5.24], [7.581, 1.483, 7.15], [7.172, 0.932, 2.805], [0.671, 4.682, 2.855], [6.696, 0.314, 9.652], [6.113, 5.574, 4.897], [0.864, 4.937, 5.468], [5.699, 10.461, 5.884], [2.371, 10.7, 1.874], [5.025, 7.913, 5.437], [0.184, 4.706, 0.031], [1.853, 6.737, 4.063], [7.501, 3.97, 8.695], [6.09, 3.69, 2.411], [10.127, 7.768, 7.02], [6.442, 7.083, 0.137], [3.637, 8.541, 2.401], [4.531, 1.665, 1.727], [10.847, 8.491, 4.509], [5.48, 5.35, 9.592], [3.989, 1.728, 4.394], [10.039, 9.059, 10.532], [8.857, 0.399, 0.954], [1.24, 8.194, 1.346], [3.078, 4.282, 3.953], [8.249, 4.68, 0.497], [0.675, 1.662, 7.137]], "Si": [[7.195, 6.156, 3.828], [1.658, 5.107, 4.025], [10.106, 9.966, 4.309], [5.276, 6.422, 6.038], [7.897, 10.519, 2.106], [1.709, 4.08, 10.524], [5.887, 3.904, 9.005], [9.702, 1.806, 0.872], [1.083, 0.734, 2.341], [2.374, 6.503, 8.899]], "Zr": [[7.548, 2.794, 3.495], [9.563, 0.987, 6.654], [1.776, 8.626, 3.215]]}}, "structure_relaxed_by_dft": {"cubic_cell_side_angstrom": 10.808, "positions_angstrom": {"Hf": [[3.905, 9.218, 6.566], [3.87, 3.504, 2.204], [8.382, 9.887, 10.01], [2.657, 9.109, 0.283], [0.932, 3.792, 7.161], [6.74, 10.48, 7.623], [2.08, 1.066, 5.32], [2.164, 1.102, 8.611], [8.369, 7.119, 7.525], [5.486, 8.225, 1.492], [9.228, 4.266, 9.549], [6.163, 5.109, 0.786], [4.4, 3.501, 5.599], [9.696, 4.88, 1.977], [4.237, 0.032, 2.938], [7.725, 3.54, 6.58], [10.623, 7.271, 10.724], [5.491, 7.444, 9.159], [0.721, 7.101, 5.976], [7.022, 9.192, 4.817], [5.156, 1.104, 10.623]], "O": [[1.937, 10.456, 9.824], [2.905, 0.149, 6.995], [4.181, 7.911, 10.66], [4.276, 5.184, 1.353], [9.706, 6.743, 1.575], [8.64, 9.553, 3.181], [9.216, 2.719, 2.109], [7.172, 9.431, 0.999], [1.454, 1.767, 3.482], [6.351, 2.998, 5.106], [9.817, 3.503, 7.655], [2.421, 3.294, 0.82], [2.649, 5.306, 9.864], [7.399, 8.423, 9.096], [6.359, 6.535, 2.506], [9.383, 6.319, 9.263], [1.335, 5.821, 7.72], [8.249, 4.904, 3.464], [0.197, 0.092, 5.288], [5.817, 9.531, 3.175], [2.143, 8.306, 6.283], [8.953, 10.575, 8.192], [6.181, 6.566, 7.364], [5.783, 3.094, 10.4], [9.456, 2.364, 10.208], [1.6, 7.653, 9.692], [8.724, 10.413, 5.285], [3.669, 7.2, 8.128], [2.904, 10.127, 4.43], [3.951, 1.532, 9.205], [5.375, 3.433, 7.474], [7.459, 8.811, 6.72], [1.494, 3.139, 9.112], [0.146, 10.32, 2.907], [7.802, 7.382, 4.529], [8.421, 5.421, 6.508], [5.046, 9.36, 8.227], [0.402, 1.379, 1.021], [2.634, 2.863, 6.378], [3.966, 5.39, 6.183], [4.606, 10.168, 0.794], [8.919, 2.556, 5.199], [7.55, 1.525, 7.143], [7.094, 0.896, 2.785], [0.685, 4.651, 2.793], [6.699, 0.338, 9.633], [6.06, 5.491, 4.91], [0.83, 4.894, 5.412], [5.626, 10.414, 5.877], [2.359, 10.64, 1.883], [5.014, 7.874, 5.43], [0.207, 4.736, 0.009], [1.844, 6.7, 4.032], [7.455, 3.989, 8.651], [6.055, 3.657, 2.408], [10.094, 7.822, 7.017], [6.439, 7.021, 0.147], [3.612, 8.5, 2.387], [4.501, 1.649, 1.695], [10.744, 8.418, 4.461], [5.41, 5.334, 9.543], [3.975, 1.735, 4.332], [10.049, 9.05, 10.467], [8.812, 0.376, 0.966], [1.225, 8.141, 1.367], [3.074, 4.271, 3.943], [8.222, 4.63, 0.486], [0.699, 1.642, 7.101]], "Si": [[7.16, 6.094, 3.847], [1.645, 5.079, 3.984], [10.025, 9.907, 4.284], [5.231, 6.379, 6.042], [7.829, 10.43, 2.095], [1.731, 4.107, 10.448], [5.841, 3.896, 8.957], [9.659, 1.781, 0.855], [1.073, 0.739, 2.328], [2.379, 6.521, 8.81]], "Zr": [[7.519, 2.745, 3.487], [9.532, 0.998, 6.625], [1.774, 8.6, 3.243]]}}, "run_times": ["melt and quench on the learned potential PET-MAD-S 1.6 (with VASP's single points, to correct its pressure), 6 runs (99 to 102 atoms): 4,678 to 7,222 s each on 4 vCPUs (AMD EPYC, Intel Xeon).", "r²SCAN+rVV10 relaxation in VASP, 6 runs (99 to 102 atoms): 303 to 609 s each on 16 vCPUs (AMD EPYC, Intel Xeon).", "r²SCAN response to a field in VASP, 4 runs (99 to 102 atoms): 1,027 to 2,019 s each on 16 vCPUs (AMD EPYC, Intel Xeon).", "r²SCAN+rVV10 force constants in VASP, 4 runs (99 to 102 atoms): 677 to 1,091 s each on 16 vCPUs (AMD EPYC).", "r²SCAN+rVV10 elastic constants in VASP, 6 runs (99 to 102 atoms): 708 to 1,473 s each on 16 vCPUs (AMD EPYC, Intel Xeon).", "HSE06 levels in VASP, 4 runs (99 to 102 atoms): 166 to 246 s each on 16 vCPUs (AMD EPYC).", "r²SCAN optical spectrum in VASP, 4 runs (99 to 102 atoms): 507 to 865 s each on 16 vCPUs (AMD EPYC, Intel Xeon)."]}